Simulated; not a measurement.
{"series": "Knocking W, kicked with one shared ligand, off bare W(110), along the normal, after a modification (added H)", "what_changes": "the coverage, and with it the site", "about": "These values are gathered from the members' own records, and the series may have further members that aren't given here. A pair of members is compared in the methods that have both. The methods disagree on it if two put it in opposite orders, each by more than any stated margin, and it's otherwise too close to tell if one is within that margin. Signs are counted likewise. A percentage is null where the mean size is within the margin. Agreement between methods doesn't show that they're right.", "quantities": [{"quantity": "the least kick that takes it off, in eV", "methods_and_checks": ["Molecular dynamics in r²SCAN in VASP, on few k-points, with each threshold found to within 3%. Where surfaces are compared, each has one site, chosen for its few bonds to the host, and beside a foreign atom if any is. It needn't be the easiest site. A group's atoms all get the same velocity, and the threshold for a recoil of just one of them could be quite different. A sample was searched again in other functionals. Three thresholds in r²SCAN were checked against electron-beam damage. A threshold's largest part is the energy to free an atom, which was checked by 24 elements' cohesive energies, without zero-point or spin–orbit terms. In r²SCAN those are a mean of 0.36 eV (6%) off, and the differences between elements 0.51 eV (25%), of which 94% have the right sign. The three thresholds meet the marks that were set beforehand, but those differences miss theirs, of 20%, so a comparison between elemental solids is rough."], "members": [{"member": "1 in the cell, or 1.2 per nm²: WH from atom 49, with 12 bonds to W", "note": "W leaves.", "r²SCAN": 10.5}, {"member": "3 in the cell, or 3.5 per nm²: WH from atom 49, with 12 bonds to W", "note": "W leaves.", "r²SCAN": 10.6}, {"member": "4 in the cell, or 4.7 per nm²: WH from atom 48, with 13 bonds to H and W", "note": "W leaves. It probably has to squeeze past another atom.", "r²SCAN": 11.1}, {"member": "6 in the cell, or 7.1 per nm²: WH from atom 59, with 14 bonds to H and W", "note": "W leaves. It probably has to squeeze past another atom.", "r²SCAN": 10.9}, {"member": "9 in the cell, or 10.6 per nm²: WH from atom 35, with 14 bonds to H and W", "note": "W leaves. It probably has to squeeze past another atom.", "r²SCAN": 11.2}, {"member": "12 in the cell, or 14.2 per nm²: WH from atom 30, with 14 bonds to H and W", "note": "W leaves. It probably has to squeeze past another atom.", "r²SCAN": 11.2}, {"member": "18 in the cell, or 21.2 per nm²: WH from atom 38, with 14 bonds to H and W", "note": "WH₄ leaves.", "r²SCAN": 10.7}]}, {"quantity": "the frozen removal energy, in eV", "methods_and_checks": ["In VASP, on few k-points. The energy to take the kicked atoms far away with every atom frozen, theirs and the slab's, as single points on the r²SCAN structure. The slab and the free atoms are each neutral, and each the lowest that a few starting spins led to. The other methods start from r²SCAN's electronic states, and only rVV10 has long-range dispersion. Nothing relaxes, so it's more than a desorption energy. It can't be measured."], "members": [{"member": "1 in the cell, or 1.2 per nm²: WH from atom 49, with 12 bonds to W", "r²SCAN": 10.93, "r²SCAN+rVV10": 11.35, "PBEsol": 12.06, "RPBE": 9.93}, {"member": "3 in the cell, or 3.5 per nm²: WH from atom 49, with 12 bonds to W", "r²SCAN": 11.12, "r²SCAN+rVV10": 11.55, "PBEsol": 12.27, "RPBE": 10.13}, {"member": "4 in the cell, or 4.7 per nm²: WH from atom 48, with 13 bonds to H and W", "r²SCAN": 10.76, "r²SCAN+rVV10": 11.19, "PBEsol": 11.93, "RPBE": 9.75}, {"member": "6 in the cell, or 7.1 per nm²: WH from atom 59, with 14 bonds to H and W", "r²SCAN": 10.54, "r²SCAN+rVV10": 10.97, "PBEsol": 11.79, "RPBE": 9.56}, {"member": "9 in the cell, or 10.6 per nm²: WH from atom 35, with 14 bonds to H and W", "r²SCAN": 10.68, "r²SCAN+rVV10": 11.11, "PBEsol": 11.93, "RPBE": 9.69}, {"member": "12 in the cell, or 14.2 per nm²: WH from atom 30, with 14 bonds to H and W", "r²SCAN": 10.48, "r²SCAN+rVV10": 10.92, "PBEsol": 11.77, "RPBE": 9.5}, {"member": "18 in the cell, or 21.2 per nm²: WH from atom 38, with 14 bonds to H and W", "r²SCAN": 11.44, "r²SCAN+rVV10": 11.87, "PBEsol": 12.69, "RPBE": 10.45}], "agreement": {"margin": 0.1, "all methods": {"on_each_member's_sign": {"agree": 7, "disagree": 0}, "on_each_pair's_order": {"agree": 19, "disagree": 0, "too_close_to_tell": 2}}, "r²SCAN+rVV10 against r²SCAN": {"on_each_member's_sign": {"agree": 7, "disagree": 0}, "on_each_pair's_order": {"agree": 19, "disagree": 0, "too_close_to_tell": 2}, "mean_difference": 0.43, "mean_absolute_difference_as_percent_of_the_mean_size": 4.0, "mean_absolute_difference_in_changes_between_members_as_percent_of_their_mean_size": 1.4}, "PBEsol against r²SCAN": {"on_each_member's_sign": {"agree": 7, "disagree": 0}, "on_each_pair's_order": {"agree": 19, "disagree": 0, "too_close_to_tell": 2}, "mean_difference": 1.21, "mean_absolute_difference_as_percent_of_the_mean_size": 11.2, "mean_absolute_difference_in_changes_between_members_as_percent_of_their_mean_size": 17.7}, "RPBE against r²SCAN": {"on_each_member's_sign": {"agree": 7, "disagree": 0}, "on_each_pair's_order": {"agree": 19, "disagree": 0, "too_close_to_tell": 2}, "mean_difference": -0.991, "mean_absolute_difference_as_percent_of_the_mean_size": 9.1, "mean_absolute_difference_in_changes_between_members_as_percent_of_their_mean_size": 3.0}}}]}